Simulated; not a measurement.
{"material": "Cmcm Pd₃S(111) on Pm-3m ScAl₃(100)", "family": "joints between two conductors", "design": {"substrate": "ScAl3", "film": "Pd3S", "fit": 1}, "method": "One abrupt interface between two stoichiometric slabs in vacuum, at 0 K, with the film strained to the substrate. Indices are on the axes of each space group's standard setting. Each crystal was relaxed beforehand in r²SCAN+rVV10 in VASP. The learned potential PET-MAD ranked its faces and endings, and with D3 chose the arrangement, and but for magnetic metals and some other magnets set the film's thinning and inner displacements and each slab's far face, which DFT holds as they are. r²SCAN+rVV10 in our DFT code (PAW, 480 eV, dipole correction) relaxed up to 6 Å on each side of the interface, and the same atoms of each slab alone, for up to three pairs of endings. The values are those of the pair with the highest work of separation less the cost of its two cuts, which is the potential's less what the bare slabs gain in DFT.", "check_against_measurements": {"summary": "The works were compared with published values for 30 pairs. The 6 pairs of solid elements, whose values rest on estimated surface energies, were 0.27 J/m² off (root mean square), but the 24 of a metal on a carbide, nitride or boride, mostly measured as liquid drops and then raised by 28% (the median by which the solid metals' calculated surface energies exceed their liquids' measured surface tensions), were 1.3 J/m² too high on average, and their differences hardly beat predicting none (1.15 against 1.26 J/m²). The work functions of 41 faces, nearly all of elements, were 0.31 eV off, and 0.11 eV too low on average. Works between other compounds, and the distance, are unchecked. About a fifth of the library was added after this comparison: most of its magnets, ordered alloys and semimetals, every crystal of over 24 atoms, and those with Pr, Nd or a noble gas.", "properties": {"work of separation": {"bar": "missed, with an error in a change of 1.18 J/m², against a bar of 0.45 and 1.44 for predicting no change", "least_change_taken_as_resolved": "1.45 J/m²"}, "contact potential": {"bar": "missed, with an error in a change of 0.41 eV, against a bar of 0.30 and 0.82 for predicting no change", "least_change_taken_as_resolved": "0.45 eV"}}}, "warnings": ["Nothing tests how far the two crystals would react in time, or whether this interface could be grown. Other faces, endings or oxygen contents can give very different values."], "caution": "Some of these results are doubtful; see the notes after them.", "substrate": {"formula": "ScAl3", "space_group": "Pm-3m", "lattice_lengths_A": [4.079, 4.079, 4.079], "face": "(100)", "cells_in_the_ending": 1, "outer_planes_before_relaxing": "Al₂, ScAl at 2.0 Å", "on_the_relaxed_bare_face": "each element's outermost atom lies at a depth of 0.0 Å for Al and 2.1 Å for Sc", "bare_work_function_eV": 4.43}, "film": {"formula": "Pd3S", "space_group": "Cmcm", "lattice_lengths_A": [7.367, 5.358, 6.299], "face": "(111)", "cells_in_the_ending": 1, "outer_planes_before_relaxing": "Pd, Pd at 0.4 Å, Pd at 0.7 Å, Pd at 1.4 Å", "on_the_relaxed_bare_face": "each element's outermost atom lies at a depth of 0.0 Å for S and 0.2 Å for Pd", "note": "The lattice lengths are the unstrained crystal's, and the bare levels the strained film's.", "bare_work_function_eV": 4.88}, "fit": "4 cells of Pd₃S(111) on 8 of ScAl₃(100), with [1-10] along [012], in 133.1 Å² and 224 atoms; the film is strained by +0.1% and −4.6% in the plane and +2.5% along its normal", "values": {"work_of_separation_J_per_m2": 4.44, "shortest_distance_across_A": 2.4, "contact_potential_eV": 0.45}, "standard_errors": {}, "definitions": {"work_of_separation_J_per_m2": "The energy to part the interface into two relaxed slabs, with the film still strained.", "shortest_distance_across_A": "The shortest distance between an atom of the substrate and one of the film.", "contact_potential_eV": "The film's work function less the substrate's, on the bare faces that join."}, "search": ["the learned potential PET-MAD, with D3's dispersion, relaxed 32 placings of 4 pairs of endings, and has a work of separation of 4.66 J/m² for this one", "ScAl₃ ends, before relaxing and in one cell of its face, in Al₂, ScAl at 2.0 Å", "Pd₃S ends, before relaxing and in one cell of its face, in Pd, Pd at 0.4 Å, Pd at 0.7 Å, Pd at 1.4 Å"], "other_endings": ["in the same DFT with ScAl₃ ending in ScAl, Al₂ at 2.0 Å, which ranks 0.80 J/m² behind: contact potential +1.10 eV and work of separation 3.64 J/m², with a bare work function of 3.77 eV for ScAl₃ and Pd–Al nearest across (its joined cell's furthest atom, of Pd, moved 2.53 Å; less sure, for a rearranged joined cell, a rearranged bare slab and the start of a reaction or of mixing)"], "bonding": "shortest distance across 2.40 Å (Pd–Al, the film's atom first); contacts within 1.17 times their covalent radii and 0.7 Å of both atoms' shortest: Pd–Al 45.1 per nm² at 2.40–2.76 Å", "structure": {"cell_A": [[4.079, 8.159, 0.0], [-12.238, 8.159, 0.0], [0.0, 0.0, 38.4]], "symbols": "Sc Al Al Al Sc Al Al Al Sc Al Al Al Sc Al Al Al Sc Al Al Al Sc Al Al Al Sc Al Al Al Sc Al Al Al Sc Al Al Al Sc Al Al Al Sc Al Al Al Sc Al Al Al Sc Al Al Al Sc Al Al Al Sc Al Al Al Sc Al Al Al Sc Al Al Al Sc Al Al Al Sc Al Al Al Sc Al Al Al Sc Al Al Al Sc Al Al Al Sc Al Al Al Sc Al Al Al Pd S Pd S Pd Pd Pd Pd Pd S Pd S Pd Pd Pd Pd Pd S Pd S Pd Pd Pd Pd Pd S Pd S Pd Pd Pd Pd Pd S Pd S Pd Pd Pd Pd Pd S Pd S Pd Pd Pd Pd Pd S Pd S Pd Pd Pd Pd Pd S Pd S Pd Pd Pd Pd Pd S Pd S Pd Pd Pd Pd Pd S Pd S Pd Pd Pd Pd Pd S Pd S Pd Pd Pd Pd Pd S Pd S Pd Pd Pd Pd Pd S Pd S Pd Pd Pd Pd Pd S Pd S Pd Pd Pd Pd Pd S Pd S Pd Pd Pd Pd Pd S Pd S Pd Pd Pd Pd", "substrate_atoms": 96, "positions_from_the_learned_potential_A": [[-8.16, 8.16, 6.69], [-6.12, 10.2, 6.66], [-8.16, 10.2, 8.69], [-6.12, 8.17, 8.69], [-8.16, 8.16, 10.77], [-6.12, 10.2, 10.76], [-8.15, 10.19, 12.8], [-6.12, 8.16, 12.8], [-8.15, 8.15, 14.83], [-6.12, 10.19, 14.89], [-8.2, 10.21, 16.88], [-6.07, 8.11, 16.98], [-8.16, 12.24, 6.69], [-6.12, 14.28, 6.66], [-8.16, 14.28, 8.69], [-6.12, 12.24, 8.69], [-8.16, 12.24, 10.77], [-6.12, 14.28, 10.76], [-8.15, 14.28, 12.79], [-6.12, 12.23, 12.8], [-8.16, 12.24, 14.8], [-6.12, 14.28, 14.86], [-8.19, 14.36, 16.95], [-6.15, 12.28, 16.89], [-4.08, 4.08, 6.69], [-2.04, 6.12, 6.66], [-4.08, 6.12, 8.69], [-2.04, 4.09, 8.69], [-4.08, 4.08, 10.77], [-2.04, 6.12, 10.76], [-4.08, 6.12, 12.8], [-2.04, 4.09, 12.8], [-4.08, 4.06, 14.79], [-2.04, 6.12, 14.93], [-4.19, 6.05, 16.94], [-2.06, 3.98, 16.9], [-4.08, 8.16, 6.69], [-2.04, 10.2, 6.66], [-4.08, 10.2, 8.69], [-2.04, 8.17, 8.69], [-4.08, 8.16, 10.77], [-2.04, 10.2, 10.76], [-4.09, 10.2, 12.8], [-2.04, 8.16, 12.81], [-4.1, 8.16, 14.83], [-2.05, 10.21, 14.86], [-4.05, 10.16, 16.93], [-2.03, 8.31, 16.88], [-4.08, 12.24, 6.69], [-6.12, 6.12, 6.66], [-8.16, 6.12, 8.69], [-6.12, 4.09, 8.69], [-4.08, 12.24, 10.77], [-6.12, 6.12, 10.76], [-8.17, 6.12, 12.8], [-2.05, 12.24, 12.8], [-4.1, 12.23, 14.82], [-6.12, 6.1, 14.88], [-8.2, 6.06, 16.96], [-2.06, 12.21, 17.0], [-0.0, 0.0, 6.69], [-10.2, 10.2, 6.66], [0.0, 2.04, 8.69], [-10.2, 8.17, 8.69], [-0.0, 0.0, 10.77], [-10.2, 10.2, 10.76], [0.0, 2.04, 12.79], [-10.19, 8.16, 12.8], [-12.23, 8.17, 14.8], [-10.19, 10.2, 14.85], [0.04, 2.03, 16.95], [-10.23, 8.13, 16.96], [-0.0, 4.08, 6.69], [2.04, 6.12, 6.66], [0.0, 6.12, 8.69], [2.04, 4.09, 8.69], [-0.0, 4.08, 10.77], [2.04, 6.12, 10.76], [-0.01, 6.13, 12.8], [-10.19, 12.24, 12.79], [0.01, 4.08, 14.79], [2.06, 6.13, 14.82], [0.18, 6.13, 16.85], [2.01, 4.09, 16.88], [-0.0, 8.16, 6.69], [-2.04, 2.04, 6.66], [0.0, 10.2, 8.69], [2.04, 8.17, 8.69], [-0.0, 8.16, 10.77], [-2.04, 2.04, 10.76], [-0.0, 10.2, 12.79], [2.04, 8.16, 12.79], [0.02, 8.19, 14.81], [-2.02, 2.05, 14.85], [-0.0, 10.27, 16.99], [2.13, 8.22, 16.95], [-4.65, 7.04, 31.74], [-4.95, 4.7, 31.66], [-3.58, 2.88, 31.41], [0.1, 5.37, 31.26], [-8.08, 5.39, 30.63], [-3.24, 5.36, 30.0], [-5.7, 4.16, 29.49], [-6.17, 6.96, 29.17], [-3.4, 2.99, 28.54], [-2.15, 5.0, 28.0], [-7.89, 5.29, 27.74], [-2.46, 11.63, 27.49], [-5.23, 5.43, 26.96], [-0.44, 5.66, 26.31], [-2.91, 4.32, 25.94], [-1.29, 11.15, 25.56], [-7.78, 5.28, 24.88], [-6.47, 7.24, 24.31], [-5.12, 5.44, 24.11], [-3.76, 3.64, 23.9], [-2.4, 5.56, 23.4], [-2.72, 11.95, 22.68], [-7.22, 6.62, 22.24], [-2.45, 3.09, 22.1], [-4.98, 5.42, 21.07], [-1.62, 11.4, 20.72], [-2.31, 5.54, 20.61], [-1.04, 3.66, 20.38], [0.01, 4.11, 18.3], [-4.05, 4.12, 18.52], [-1.98, 6.14, 18.11], [-6.21, 6.05, 18.59], [0.45, 0.92, 31.74], [-8.01, 14.9, 31.66], [-6.64, 13.08, 31.41], [-7.04, 7.41, 31.26], [1.1, 7.43, 30.63], [-10.37, 7.4, 30.0], [-8.76, 14.36, 29.49], [-1.07, 0.84, 29.17], [-6.46, 13.19, 28.54], [-9.29, 7.04, 28.0], [1.29, 7.33, 27.74], [2.64, 5.51, 27.49], [-8.29, 15.63, 26.96], [-7.58, 7.7, 26.31], [-5.97, 14.52, 25.94], [-8.43, 13.19, 25.56], [1.4, 7.32, 24.88], [-1.38, 1.12, 24.31], [-8.18, 15.64, 24.11], [-6.82, 13.84, 23.9], [-9.56, 7.66, 23.37], [2.39, 5.76, 22.7], [1.99, 8.5, 22.25], [-5.59, 13.45, 21.98], [-7.93, 15.3, 21.09], [-9.03, 13.31, 20.62], [-9.31, 7.82, 20.55], [-8.16, 5.82, 20.26], [-6.15, 8.37, 20.09], [-6.19, 14.21, 18.63], [-12.19, 8.21, 18.47], [2.07, 6.18, 18.67], [-2.61, 11.12, 31.74], [-2.91, 8.78, 31.66], [-1.54, 6.96, 31.41], [2.14, 9.45, 31.26], [-6.04, 9.47, 30.63], [-1.2, 9.44, 30.0], [-3.66, 8.24, 29.49], [-4.13, 11.04, 29.17], [-1.36, 7.07, 28.54], [-0.11, 9.08, 28.0], [-5.85, 9.37, 27.74], [-4.5, 7.55, 27.49], [-3.19, 9.51, 26.96], [1.6, 9.74, 26.31], [-0.87, 8.4, 25.94], [-3.33, 7.07, 25.56], [-5.74, 9.36, 24.88], [-4.44, 11.32, 24.31], [-3.08, 9.52, 24.11], [-1.72, 7.72, 23.9], [-0.36, 9.65, 23.37], [-4.8, 7.89, 22.65], [-5.13, 10.72, 22.2], [-0.59, 7.24, 21.96], [-2.73, 9.38, 21.27], [-3.71, 7.37, 20.67], [-0.03, 9.78, 20.51], [0.94, 7.66, 20.36], [-2.01, 2.08, 18.61], [0.04, 8.17, 18.21], [-2.06, 10.24, 18.61], [-4.02, 8.07, 18.36], [2.49, 5.0, 31.74], [-10.05, 10.82, 31.66], [-8.68, 9.0, 31.41], [-5.0, 11.49, 31.26], [-0.94, 3.35, 30.63], [-8.34, 11.48, 30.0], [-10.8, 10.28, 29.49], [0.97, 4.92, 29.17], [-8.5, 9.11, 28.54], [-7.25, 11.12, 28.0], [-0.75, 3.25, 27.74], [0.6, 1.43, 27.49], [-10.33, 11.55, 26.96], [-5.54, 11.78, 26.31], [-8.01, 10.44, 25.94], [-10.47, 9.11, 25.56], [-0.64, 3.24, 24.88], [0.66, 5.2, 24.31], [-10.22, 11.56, 24.11], [-8.86, 9.76, 23.9], [-7.49, 11.73, 23.4], [0.29, 1.7, 22.67], [-0.02, 4.51, 22.26], [-7.66, 9.43, 22.0], [-9.99, 11.29, 21.21], [-11.08, 9.25, 20.63], [-7.25, 11.86, 20.55], [-5.5, 10.56, 19.95], [-4.21, 12.11, 18.39], [-8.14, 8.19, 18.2], [-8.22, 12.26, 18.17], [-10.15, 10.22, 18.58]], "relaxed_positions_A": [[-8.16, 8.16, 6.69], [-6.12, 10.2, 6.66], [-8.16, 10.2, 8.69], [-6.12, 8.17, 8.69], [-8.16, 8.16, 10.77], [-6.12, 10.2, 10.76], [-8.15, 10.19, 12.81], [-6.12, 8.16, 12.83], [-8.16, 8.15, 14.86], [-6.13, 10.19, 14.94], [-8.24, 10.21, 16.88], [-6.1, 8.06, 16.98], [-8.16, 12.24, 6.69], [-6.12, 14.28, 6.66], [-8.16, 14.28, 8.69], [-6.12, 12.24, 8.69], [-8.16, 12.24, 10.77], [-6.12, 14.28, 10.76], [-8.15, 14.28, 12.8], [-6.12, 12.23, 12.81], [-8.16, 12.24, 14.82], [-6.13, 14.29, 14.9], [-8.21, 14.35, 16.95], [-6.15, 12.3, 16.89], [-4.08, 4.08, 6.69], [-2.04, 6.12, 6.66], [-4.08, 6.12, 8.69], [-2.04, 4.09, 8.69], [-4.08, 4.08, 10.77], [-2.04, 6.12, 10.76], [-4.08, 6.12, 12.82], [-2.04, 4.09, 12.82], [-4.09, 4.06, 14.82], [-2.04, 6.12, 15.03], [-4.2, 6.03, 16.96], [-2.08, 3.97, 16.93], [-4.08, 8.16, 6.69], [-2.04, 10.2, 6.66], [-4.08, 10.2, 8.69], [-2.04, 8.17, 8.69], [-4.08, 8.16, 10.77], [-2.04, 10.2, 10.76], [-4.09, 10.19, 12.82], [-2.04, 8.15, 12.83], [-4.1, 8.15, 14.87], [-2.04, 10.21, 14.91], [-4.03, 10.16, 16.94], [-2.02, 8.32, 16.91], [-4.08, 12.24, 6.69], [-6.12, 6.12, 6.66], [-8.16, 6.12, 8.69], [-6.12, 4.09, 8.69], [-4.08, 12.24, 10.77], [-6.12, 6.12, 10.76], [-8.17, 6.12, 12.82], [-2.05, 12.24, 12.82], [-4.1, 12.23, 14.85], [-6.13, 6.09, 14.93], [-8.2, 6.07, 16.98], [-2.06, 12.2, 17.01], [-0.0, 0.0, 6.69], [-10.2, 10.2, 6.66], [0.0, 2.04, 8.69], [-10.2, 8.17, 8.69], [-0.0, 0.0, 10.77], [-10.2, 10.2, 10.76], [-0.0, 2.04, 12.8], [-10.19, 8.17, 12.81], [-12.23, 8.17, 14.81], [-10.21, 10.2, 14.89], [0.04, 2.02, 16.96], [-10.24, 8.13, 16.97], [-0.0, 4.08, 6.69], [2.04, 6.12, 6.66], [0.0, 6.12, 8.69], [2.04, 4.09, 8.69], [-0.0, 4.08, 10.77], [2.04, 6.12, 10.76], [-0.01, 6.13, 12.81], [-10.2, 12.24, 12.81], [0.0, 4.08, 14.83], [2.07, 6.14, 14.87], [0.2, 6.12, 16.88], [2.02, 4.09, 16.89], [-0.0, 8.16, 6.69], [-2.04, 2.04, 6.66], [0.0, 10.2, 8.69], [2.04, 8.17, 8.69], [-0.0, 8.16, 10.77], [-2.04, 2.04, 10.76], [-0.0, 10.2, 12.81], [2.04, 8.16, 12.81], [0.02, 8.18, 14.84], [-2.03, 2.04, 14.91], [-0.0, 10.27, 17.02], [2.14, 8.22, 16.96], [-4.63, 7.04, 31.78], [-4.92, 4.7, 31.71], [-3.55, 2.88, 31.46], [0.12, 5.37, 31.31], [-8.05, 5.39, 30.68], [-3.21, 5.35, 30.05], [-5.67, 4.16, 29.54], [-6.14, 6.95, 29.22], [-3.38, 2.98, 28.58], [-2.13, 5.0, 28.05], [-7.86, 5.28, 27.79], [-2.43, 11.63, 27.54], [-5.2, 5.43, 27.01], [-0.41, 5.65, 26.36], [-2.88, 4.32, 25.98], [-1.27, 11.14, 25.61], [-7.75, 5.27, 24.93], [-6.45, 7.23, 24.36], [-5.09, 5.44, 24.15], [-3.74, 3.64, 23.95], [-2.38, 5.54, 23.44], [-2.72, 11.99, 22.7], [-7.21, 6.6, 22.29], [-2.46, 3.09, 22.1], [-4.96, 5.49, 21.09], [-1.56, 11.46, 20.74], [-2.31, 5.54, 20.63], [-1.01, 3.68, 20.42], [-0.0, 4.09, 18.29], [-4.07, 4.12, 18.55], [-1.97, 6.15, 18.13], [-6.23, 6.02, 18.64], [0.47, 0.92, 31.78], [-7.98, 14.89, 31.71], [-6.61, 13.08, 31.46], [-7.01, 7.41, 31.31], [1.12, 7.43, 30.68], [-10.35, 7.39, 30.05], [-8.73, 14.35, 29.54], [-1.04, 0.83, 29.22], [-6.44, 13.18, 28.58], [-9.26, 7.04, 28.05], [1.32, 7.32, 27.79], [2.67, 5.51, 27.54], [-8.26, 15.63, 27.01], [-7.55, 7.69, 26.36], [-5.94, 14.52, 25.98], [-8.41, 13.18, 25.61], [1.42, 7.31, 24.93], [-1.35, 1.11, 24.36], [-8.15, 15.64, 24.15], [-6.8, 13.84, 23.95], [-9.53, 7.63, 23.41], [2.4, 5.78, 22.75], [1.95, 8.49, 22.33], [-5.61, 13.44, 21.99], [-7.95, 15.46, 21.17], [-8.94, 13.4, 20.7], [-9.29, 7.78, 20.58], [-8.13, 5.78, 20.32], [-6.2, 8.34, 20.12], [-6.21, 14.2, 18.65], [-12.17, 8.19, 18.49], [2.09, 6.15, 18.72], [-2.59, 11.12, 31.78], [-2.88, 8.77, 31.71], [-1.51, 6.96, 31.46], [2.16, 9.45, 31.31], [-6.01, 9.47, 30.68], [-1.17, 9.43, 30.05], [-3.63, 8.23, 29.54], [-4.1, 11.03, 29.22], [-1.34, 7.06, 28.58], [-0.09, 9.08, 28.05], [-5.82, 9.36, 27.79], [-4.47, 7.55, 27.54], [-3.16, 9.51, 27.01], [1.63, 9.73, 26.36], [-0.84, 8.4, 25.98], [-3.31, 7.06, 25.61], [-5.71, 9.35, 24.93], [-4.41, 11.31, 24.36], [-3.05, 9.52, 24.15], [-1.7, 7.72, 23.95], [-0.36, 9.64, 23.4], [-4.8, 7.92, 22.68], [-5.12, 10.72, 22.24], [-0.61, 7.23, 21.98], [-2.74, 9.47, 21.35], [-3.65, 7.43, 20.7], [-0.03, 9.76, 20.55], [0.95, 7.66, 20.42], [-2.01, 2.09, 18.68], [0.07, 8.16, 18.23], [-2.08, 10.22, 18.65], [-4.05, 8.07, 18.35], [2.51, 5.0, 31.78], [-10.02, 10.81, 31.71], [-8.65, 9.0, 31.46], [-4.97, 11.49, 31.31], [-0.92, 3.35, 30.68], [-8.31, 11.47, 30.05], [-10.77, 10.27, 29.54], [1.0, 4.91, 29.22], [-8.48, 9.1, 28.58], [-7.23, 11.12, 28.05], [-0.72, 3.24, 27.79], [0.63, 1.43, 27.54], [-10.3, 11.55, 27.01], [-5.51, 11.77, 26.36], [-7.98, 10.44, 25.98], [-10.45, 9.1, 25.61], [-0.61, 3.23, 24.93], [0.69, 5.19, 24.36], [-10.19, 11.56, 24.15], [-8.84, 9.76, 23.95], [-7.47, 11.71, 23.44], [0.25, 1.76, 22.68], [-0.04, 4.54, 22.3], [-7.64, 9.42, 22.03], [-9.99, 11.39, 21.27], [-10.95, 9.31, 20.71], [-7.28, 11.83, 20.57], [-5.52, 10.52, 20.0], [-4.23, 12.1, 18.38], [-8.15, 8.21, 18.22], [-8.19, 12.25, 18.18], [-10.16, 10.24, 18.63]], "largest_force_eV_per_A": 0.043}, "notes_on_the_results": {"warnings": ["The joined cell has rearranged, moving an atom of Pd in Pd₃S by 2.7 Å, and another search could end elsewhere.", "The crystals have begun to react or mix, and the values include that. These atoms have lost at least half of their shortest bonds to their own crystal, and are bonded to the other: 3 Pd of Pd₃S (from S to Al).", "Alone, the slab of Pd₃S has rearranged, moving an atom of S by 1.8 Å. Its bare levels are that slab's, and the work is measured against it."]}, "run_times": ["structure search with the learned potential PET-MAD and D3 (224 atoms): 740 s on 16 vCPUs (AMD EPYC).", "r²SCAN+rVV10 relaxation of a slab in our DFT code, 5 runs (96 to 224 atoms): 44 to 1,112 s each on 16 vCPUs (AMD EPYC, Intel Xeon).", "r²SCAN+rVV10 single point of a slab in our DFT code, 5 runs (96 to 224 atoms): 50 to 573 s each on 16 vCPUs (AMD EPYC, Intel Xeon)."]}